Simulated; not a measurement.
{"formula": "Lu2CrH6", "space_group": "Fm-3m", "property": "relaxed structure and formation energy", "method": {"name": "r²SCAN", "program": "dft", "known_error": "On compounds other than oxides and halides in our tests, it missed measured formation enthalpies by 0.06 eV per atom and volumes by 1.6% on average. Its competing phases and elements may have used any of our builds. Put on one zero, their energies agreed within 0.13 meV per atom in nine of ten, but about one magnetic run in fifty ended in another state."}, "notes": ["A learned potential took the relaxation's first steps, and DFT finished it. No distortion of lower symmetry was looked for, except any that an order of spins or orbitals brings, so the crystal may be unstable against one.", "The hull is built from a list of measured and predicted phases of these elements, in the same method. Most of those were relaxed by a learned potential and then loosely by DFT, which in a few left the potential's cell as it was.", "In our tests the cohesive energies of 22 transition metals missed by 0.4 eV per atom on average, and a compound carries its elements' errors in proportion.", "The formation energy leaves out zero-point energy, which matters with so much hydrogen.", "Our list of phases has no other structure of this formula, so none was compared.", "r²SCAN puts the magnetic metals Cr, Fe and Co too low in energy beside many of their compounds, so this crystal's energy above the hull may be too high."], "values": {"formation_energy_eV_per_atom": -0.54, "energy_above_hull_meV_per_atom": 69, "cohesive_energy_eV_per_atom": 3.45, "band_gap_eV": 0.92, "gap_is_direct": false, "least_direct_gap_eV": 0.99, "density_g_per_cm3": 8.65, "volume_Å3_per_atom": 8.71, "magnetic_order": "none", "dimensions_of_bonding": 3, "is_polar": false, "nearest_neighbours_Å": {"Cr–H": 1.7, "Lu–H": 2.4}, "neighbours": {"Lu": "12 H at 2.40 Å, 4 Cr at 2.94 Å and 6 Lu at 3.40 Å [LuH₁₂ cuboctahedron]", "Cr": "6 H at 1.70 Å and 8 Lu at 2.94 Å [CrH₆ octahedron]", "H": "1 Cr at 1.70 Å and 4 Lu at 2.40 Å"}, "lowest_mixture_of_other_formulas": [{"formula": "LuH3", "space_group": "P-3c1", "share_of_atoms": 0.889, "formation_energy_eV_per_atom": -0.685, "structure_is_from": "the Materials Project"}, {"formula": "Cr", "share_of_atoms": 0.111}], "energy_above_that_mixture_meV_per_atom": 69}, "structure": {"cell": {"a": 6.793}, "sites": [["Lu", "8c", 0.25, 0.25, 0.25], ["Cr", "4a", 0, 0, 0], ["H", "24e", 0.2501, 0, 0]], "relaxed_in": "r²SCAN", "before_relaxation": {"source": "a calculated one from the Alexandria database", "space_group": "Fm-3m", "cell": {"a": 6.793}, "sites": [["Lu", "8c", 0.25, 0.25, 0.25], ["Cr", "4a", 0, 0, 0], ["H", "24e", 0.2513, 0, 0]]}}, "notes_on_the_results": {"notes": ["Through its 12 H, Lu shares faces with 6 Lu and 4 Cr, and corners with 12 Lu. Through its 6 H, Cr shares faces with 8 Lu.", "The formation energy is relative to hcp Lu (ferromagnetic in r²SCAN, unlike the real metal; the moments lower that metal by about 25 meV per Lu atom), antiferromagnetic bcc Cr and H₂ molecules.", "No moments survive from a start with parallel spins.", "The band gap is indirect, from W to X. The least direct gap lies at X.", "At its size, the gap in r²SCAN is typically 20 to 40% too narrow, by our tests, and can be under half the real one."]}, "run_times": {"relaxation_and_ground_state": ["The learned potential PET-OMat, first guess at the structure, which DFT may not use (9 atoms): 11 s on 4 vCPUs (AMD EPYC).", "r²SCAN single point, 2 runs (9 atoms): 7 s (5×5×5 k-mesh, spin-polarised) and 7 s (8×8×8 k-mesh) on 4 vCPUs (Intel Xeon).", "r²SCAN relaxation (9 atoms, 5×5×5 k-mesh, 8 steps): 14 s on 4 vCPUs (Intel Xeon).", "r²SCAN single point with band energies, 3 runs (9 atoms, 7×7×7 k-mesh): from 8 s (bands at 25 k-points) to 10 s (bands at 26 k-points) on 4 vCPUs (Intel Xeon), summing to 28 s.", "Together these used 4.5 vCPU-minutes."]}}